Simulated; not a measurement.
{"formula": "Tl2BiW3O12", "space_group": "R-3m", "property": "relaxed structure and formation energy", "method": {"name": "r²SCAN", "program": "dft", "known_error": "On oxides and halides in our tests, it missed measured formation enthalpies by 0.07 eV per atom and volumes by 1% on average. Its competing phases and elements may have used any of our builds. Put on one zero, their energies agreed within 0.13 meV per atom in nine of ten, but about one magnetic run in fifty ended in another state."}, "notes": ["A learned potential took the relaxation's first steps, and DFT finished it. No distortion of lower symmetry was looked for, except any that an order of spins or orbitals brings, so the crystal may be unstable against one.", "The values with spin–orbit coupling rest on a further run, with no atom moved and the spins started along c. All the others leave it out. In our tests on four compounds of Pb, formation energies lay 0.12 eV per atom below measured enthalpies on average without the coupling, and 0.03 below with it.", "The hull is built from a list of measured and predicted phases of these elements, in the same method. Most of those were relaxed by a learned potential and then loosely by DFT, which in a few left the potential's cell as it was.", "In our tests the cohesive energies of 22 transition metals missed by 0.4 eV per atom on average, and a compound carries its elements' errors in proportion.", "Without spin–orbit coupling, which lowers free atoms of Tl, Pb, Bi and Po, the cohesive energy is too high.", "The states at the Fermi level are averaged over about 0.1 eV.", "A label such as O1 counts that element's sites, in the structure's order.", "Our list of phases has no other structure of this formula, so none was compared.", "Without a U, r²SCAN can turn an insulating oxide or halide with moments into a metal.", "r²SCAN can give a metal moments that are too large, or that the real one lacks, and can choose the wrong order."], "caution": "Some of these results are doubtful; see the notes after them.", "values": {"formation_energy_eV_per_atom": -1.866, "energy_above_hull_meV_per_atom": 92, "cohesive_energy_eV_per_atom": 5.45, "band_gap_eV": 0.0, "states_at_fermi_level_per_eV_per_atom": 0.16, "unenhanced_sommerfeld_coefficient_mJ_per_K2_per_mol_of_atoms": 0.37, "density_g_per_cm3": 7.79, "volume_Å3_per_atom": 16.11, "magnetic_order": "ferromagnetic", "kind_of_order_is_decided_in_this_method": false, "net_moment_μB_per_formula_unit": 0.8, "formation_energy_with_spin_orbit_eV_per_atom": -1.807, "band_gap_with_spin_orbit_eV": 0.0, "states_at_fermi_level_with_spin_orbit_per_eV_per_atom": 0.16, "dimensions_of_bonding": 3, "is_polar": false, "nearest_neighbours_Å": {"W–O": 1.9, "Bi–O": 2.23, "Tl–O": 2.78}, "neighbours": {"Tl": "3 O at 2.78 Å [TlO₃ trigonal pyramid]", "Bi": "6 O at 2.23 Å [BiO₆ octahedron, angles 87 to 93°]", "W": "6 O (2 at 1.90 and 4 at 1.91 Å) [WO₆ octahedron]", "O1": "2 W at 1.91 Å (149° apart)", "O2": "1 W at 1.90 Å, 1 Bi at 2.23 Å (W–O–Bi 130°) and 1 Tl at 2.78 Å"}, "shortest_distances_of_other_pairs_Å": {"W–W": 3.68, "Bi–W": 3.75, "Tl–W": 3.94}, "lowest_mixture_of_other_formulas": [{"formula": "TlBiW2O8", "space_group": "C2/c", "share_of_atoms": 0.667, "formation_energy_eV_per_atom": -2.008, "structure_is_from": "the Materials Project"}, {"formula": "TlWO4", "space_group": "C2/c", "share_of_atoms": 0.333, "formation_energy_eV_per_atom": -1.857, "structure_is_by_analogy": true}], "energy_above_that_mixture_meV_per_atom": 92}, "structure": {"cell": {"a": 7.366, "c": 18.517}, "sites": [["Tl", "6c", 0, 0, 0.346], ["Bi", "3a", 0, 0, 0], ["W", "9d", 0.5, 0, 0.5], ["O", "18h", 0.1201, 0.8799, 0.1772], ["O", "18h", 0.147, 0.853, 0.9348]], "relaxed_in": "r²SCAN", "before_relaxation": {"source": "a calculated one from the Alexandria database", "space_group": "R-3m", "cell": {"a": 7.494, "c": 18.88}, "sites": [["Tl", "6c", 0, 0, 0.3447], ["Bi", "3a", 0, 0, 0], ["W", "9d", 0.5, 0, 0.5], ["O", "18h", 0.1206, 0.8794, 0.1774], ["O", "18h", 0.1469, 0.8531, 0.9347]]}}, "notes_on_the_results": {"notes": ["Through its 3 O, Tl shares corners with 3 Bi and 3 W. Through its 6 O, Bi shares corners with 6 Tl and 6 W. Through its 6 O, W shares corners with 2 Tl, 2 Bi and 4 W (W–O–W 149°).", "The formation energy is relative to hcp Tl, rhombohedral Bi, bcc W and O₂ molecules.", "The magnetic order is undecided, since the lowest states are too close to rank with confidence.", "Its Fermi level lies about 0.4 eV above a gap of about 1.0 eV, with 1 electron between them for every 18 atoms, and about 0.7 eV below a gap of about 0.9 eV, with 1 hole between them for every 18 atoms."]}, "run_times": {"relaxation_and_ground_state": ["The learned potential PET-MAD, first guess at the structure, which DFT may not use (18 atoms): 15 s on 4 vCPUs (AMD EPYC).", "r²SCAN single point, 3 runs (18 atoms): from 12 s (4×4×4 k-mesh, light settings) to 22 s (4×4×4 k-mesh, spin-polarised, light settings) on 4 vCPUs (Intel Xeon), summing to 48 s.", "r²SCAN single point, 5 runs (spin-polarised, light settings): from 10 s (36 atoms, 32 k-points) to 17 s (18 atoms, 4×4×4 k-mesh) on 16 vCPUs, summing to 64 s.", "r²SCAN relaxation, 3 runs (18 atoms): from 9 s (5×5×5 k-mesh, spin-polarised, 6 steps) to 25 s (7×7×7 k-mesh, spin-polarised, 2 steps) on 16 vCPUs, summing to 46 s.", "r²SCAN single point with band energies, 3 runs (18 atoms, 7×7×7 k-mesh, spin-polarised): from 20 s (bands at 8 k-points) to 47 s (bands at 101 k-points) on 16 vCPUs (Intel Xeon), summing to 1.7 min.", "r²SCAN single point with density of states (18 atoms, 4×4×4 k-mesh, 8×8×8 k-mesh for the density of states, spin-polarised): 24 s on 16 vCPUs (Intel Xeon).", "r²SCAN+SOC single point with density of states (18 atoms, 4×4×4 k-mesh, 8×8×8 k-mesh for the density of states): 79 s on 16 vCPUs (Intel Xeon).", "Together these used 89 vCPU-minutes."]}}